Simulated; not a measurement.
{"formula": "C2H7N4NaO2", "space_group": "Pnma", "property": "band gap", "method": {"name": "HSE06, without phonons or spin–orbit coupling, but for the values that name the coupling", "program": "dft"}, "notes": ["HSE06's band edges were sought on its k-mesh, at points where the ground state's bands lie at or near their edges, and where its own levels pointed to a narrower gap. So a place that symmetry doesn't fix is usually taken from those bands, and is only rough.", "Coordinates of k are in the reciprocal axes of the conventional cell."], "values": {"band_gap_eV": 6.36, "gap_type": "direct", "valence_top_at": "near k = (0.33, 0, 0)", "conduction_bottom_at": "near k = (0.33, 0, 0)", "least_direct_gap_eV": 6.36, "band_gap_with_spin_orbit_eV": 6.36}, "structure": {"cell": {"a": 6.833, "b": 6.748, "c": 12.01}, "sites": [["Na", "4c", 0.1331, 0.25, 0.2241], ["C", "4c", 0.1182, 0.25, 0.518], ["C", "4c", 0.3339, 0.25, 0.5282], ["O", "8d", 0.1263, 0.5098, 0.7796], ["N", "4c", 0.0169, 0.25, 0.4228], ["N", "4c", 0.3163, 0.25, 0.938], ["N", "4c", 0.3284, 0.25, 0.0469], ["N", "4c", 0.4974, 0.25, 0.8946], ["H", "4c", 0.3751, 0.25, 0.6157], ["H", "8d", 0.0777, 0.0789, 0.7212], ["H", "8d", 0.1028, 0.6197, -0.0115], ["H", "8d", 0.1755, 0.0778, 0.8379]], "relaxed_in": "r²SCAN+rVV10", "starting_structure": "a measured one from the Crystallography Open Database"}, "ground_state": {"method": "r²SCAN+rVV10", "program": "dft", "energy_above_hull_meV_per_atom": 155, "band_gap_eV": 5.31, "magnetic_order": "none"}, "notes_on_the_results": {"notes": ["Spin–orbit coupling doesn't change the gap in r²SCAN on this structure, and so is taken not to change HSE06's.", "The remaining notes are on the crystal's structure and ground state.", "Its volume ends 7% smaller than in the measured structure from which it began. The calculation leaves out thermal and zero-point expansion."], "on_the_method": {"known_error": "In our tests on 19 crystals other than halides to which it gave over 6 eV, HSE06 missed the measured gap, mostly an edge of absorption, by 0.65 eV on average, and was usually too narrow."}}, "run_times": {"this_property": ["HSE06 single point with band energies (64 atoms, 8 k-points, bands at 6 k-points): 39 s on 16 vCPUs (AMD EPYC).", "r²SCAN single point (64 atoms, 18 k-points): 20 s on 4 vCPUs (AMD EPYC).", "r²SCAN single point (64 atoms, 64 k-points): 16 s on 16 vCPUs (AMD EPYC).", "r²SCAN single point with band energies, 2 runs (64 atoms, 18 k-points): 12 s (bands at 25 k-points) and 20 s (bands at 55 k-points) on 16 vCPUs (AMD EPYC).", "r²SCAN+SOC single point with band energies (64 atoms, 18 k-points, with a search for the band edges over many further k-points): 31 s on 16 vCPUs (AMD EPYC).", "Together these used 33 vCPU-minutes.", "Of these, the runs added for a study of the band edges with spin–orbit coupling (methods run: r²SCAN, r²SCAN+SOC) used 22 vCPU-minutes.", "A calculation may also rest on runs that weren't added for it."]}}